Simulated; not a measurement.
{"formula": "Ta4MnSi", "space_group": "P4/mcc", "property": "electric field gradients and quadrupole couplings", "method": {"name": "r²SCAN", "program": "dft", "known_error": "In our tests on 74 crystals, none a known magnet or with a U, 83 quadrupole couplings lay typically 10% from the measured ones, but small ones can be far off, and in four salts with nearly degenerate d orbitals Fe's Mössbauer splittings were mostly 1.6 to 3 times too large."}, "notes": ["The gradients are for atoms at rest. Vzz is the tensor's principal value of largest size. A coupling is the size of eQVzz/h, for the isotope's tabulated quadrupole moment Q (Stone, IAEA, INDC(NDS)-0833, 2021).", "Spin–orbit coupling is left out, which can move the gradients at and beside Ta. In our tests it moved some heavy elements' by next to nothing, and Bi's in Bi₂Se₃ by over half.", "The gradients are those of the magnetic state, whose order, uneven filling of the orbitals or slight distortion can give a site a gradient or an asymmetry that the structure's symmetry forbids. Where it makes a site's atoms differ, the largest is given. An NQR line leaves out the hyperfine field of that order, which would split it.", "The remaining notes are on the crystal's structure and ground state.", "r²SCAN can give a metal moments that are too large, or that the real one lacks, and can choose the wrong order."], "caution": "Some of these results are doubtful; see the notes after them.", "structure": {"cell": {"a": 6.212, "c": 5.046}, "sites": [["Ta", "8m", 0.1547, 0.3341, 0], ["Mn", "2a", 0, 0, 0.25], ["Si", "2c", 0.5, 0.5, 0.25]], "relaxed_in": "r²SCAN", "starting_structure": "a calculated one from the Alexandria database"}, "values": {"sites": {"Ta": {"Vzz_1e21_V_per_m2": 10.9, "asymmetry": 0.42, "isotope": "181Ta", "quadrupole_coupling_size_MHz": 835, "highest_NQR_line_MHz": 176}, "Mn": {"Vzz_1e21_V_per_m2": -2.79, "asymmetry": 0.0, "Vzz_axis": "along c (towards a neighbouring Mn)", "isotope": "55Mn", "quadrupole_coupling_size_MHz": 22.3, "highest_NQR_line_MHz": 6.68}, "Si": {"Vzz_1e21_V_per_m2": 3.85, "asymmetry": 0.0}}}, "ground_state": {"method": "r²SCAN", "program": "dft", "energy_above_hull_meV_per_atom": 92, "magnetic_order": "antiferromagnetic"}, "notes_on_the_results": {"notes": ["By Löwdin's projections, Mn's d orbitals hold 5.77 electrons, and dxy + dx²−y² − (dxz + dyz)/2 − dz² is −0.05, with z along the axis of Vzz. These counts move charge from anions to cations, so they compare only between sites with like neighbours, and to about 0.03 electron. A positive imbalance makes Vzz more positive, but uneven p orbitals, which aren't counted, often outweigh it.", "At Ta and Si, a coarser mesh of k-points may change the gradient by up to a quarter, or by 0.04 × 10²¹ V/m² where it is small."]}, "run_times": {"this_property": ["r²SCAN single point with electric field gradients, 2 runs (24 atoms, spin-polarised): 53 s (250 k-points) and 93 s (450 k-points) on 16 vCPUs (Intel Xeon).", "r²SCAN single point (24 atoms, 216 k-points, spin-polarised): 53 s on 16 vCPUs (Intel Xeon).", "Together these used 53 vCPU-minutes."]}}